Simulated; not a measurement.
{"formula": "Sc4Rh7Si6", "space_group": "Im-3m", "property": "plasma frequency and Fermi velocity", "method": {"name": "r²SCAN", "program": "The DFT code and BoltzTraP2 26.3.1", "known_error": "In our tests on 28 metals, its plasma frequencies missed the measured ones by 13% in the median and were mostly too high, most of all in the magnets Fe and FeSn, at 1.7 and 2.6 times the measured."}, "notes": ["BoltzTraP2 interpolated the bands from 84 irreducible k-points. The sums over the Fermi surface are at 300 K, without spin–orbit coupling. The plasma frequency is Drude's, unscreened. All electrons are taken to have one mean free path λ, which isn't calculated. Correlations that make electrons heavier are left out."], "values": {"plasma_frequency_eV": 2.82, "rms_fermi_velocity_1e5_m_per_s": 3.09, "resistivity_times_mean_free_path_1e-16_ohm_m2": 20.4}, "structure": {"cell": {"a": 8.002}, "sites": [["Sc", "8c", 0.25, 0.25, 0.25], ["Rh", "2a", 0, 0, 0], ["Rh", "12d", 0.25, 0, 0.5], ["Si", "12e", 0.3215, 0, 0]], "relaxed_in": "r²SCAN", "starting_structure": "a calculated one from the Alexandria database"}, "ground_state": {"method": "r²SCAN", "program": "dft", "energy_above_hull_meV_per_atom": 0, "magnetic_order": "none"}, "notes_on_the_results": {"notes": ["On their own k-mesh, these sums have 0.48 states per eV and atom at the Fermi level."]}, "run_times": {"this_property": ["r²SCAN single point with band energies (17 atoms, 6×6×6 k-mesh, bands at 20 k-points): 17 s on 4 vCPUs (AMD EPYC).", "r²SCAN single point with band energies, 4 runs (17 atoms, 6×6×6 k-mesh): from 9 s (bands at 47 k-points) to 37 s (bands at 320 k-points) on 16 vCPUs, summing to 88 s.", "BoltzTraP2, band interpolation and Boltzmann transport, 3 runs (17 atoms): from 3 s (5 bands, 20 irreducible k-points) to 5 s (6 bands, 84 irreducible k-points) on 4 vCPUs (AMD EPYC), summing to 12 s.", "Together these used 25 vCPU-minutes."]}}